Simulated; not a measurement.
{"formula": "Tb2Te3", "space_group": "Fddd", "property": "effective masses", "method": {"name": "r²SCAN+rVV10 without spin–orbit coupling or phonons, as the bare bands' conductivity masses, averaged over each edge's carriers at 300 K", "program": "Our DFT code and BoltzTraP2 26.3.1", "known_error": "We have no test with 4f electrons in the core, and in our tests against HSE06 with spin–orbit coupling, r²SCAN's mean masses were 8% off for the electrons of 12 semiconductors and 13% off for the holes of nine, which were mostly too light."}, "notes": ["A carrier's mass is the harmonic mean over directions.", "The distance to the next band is the least at one k-point, among the states within 0.1 eV of the edge.", "Spin–orbit coupling on its heavy atoms can change the masses markedly.", "Real 4f levels, which are left out, can lie within the gap, and then take the place of a band edge.", "Coordinates of k are in the reciprocal axes of the conventional cell.", "The remaining notes are on the crystal's structure and ground state.", "Tb is calculated as trivalent, with its 4f electrons held in the core, so their moment and levels are left out. Its PAW file is pslibrary's, regenerated with an added f projector that was set by agreement with VASP.", "Without spin–orbit coupling, a narrow gap in r²SCAN+rVV10 of a compound of Sb, Te, Hg or Tl can be too wide as well as too narrow.", "With spin–orbit coupling a gap in r²SCAN+rVV10 is usually too narrow, so it needn't be nearer the real one than the gap without.", "The ground state's values with spin–orbit coupling are our DFT code's without it, plus the changes that VASP finds in r²SCAN, since our DFT code can't add it with our PAW files that hold 4f electrons in the core."], "caution": "The crystal's structure or ground state is in some doubt; see the notes after the results.", "values": {"electron_mass_mₑ": 0.32, "electron_masses_by_direction_mₑ": {"along a": 0.31, "along c": 0.32, "along b": 0.33}, "electron_density_of_states_mass_mₑ": 0.88, "effective_density_of_conduction_states_at_300_K_per_cm3": 2.1e+19, "conduction_bottom_at": "zone-boundary point k = (0, 1, 0)", "distance_to_the_next_conduction_band_eV": 0.0, "hole_mass_mₑ": 0.48, "hole_masses_by_direction_mₑ": {"along b": 0.47, "along a": 0.48, "along c": 0.49}, "hole_density_of_states_mass_mₑ": 0.84, "effective_density_of_valence_states_at_300_K_per_cm3": 1.9e+19, "valence_top_at": "Γ", "distance_to_the_next_valence_band_eV": 0.0}, "structure": {"origin_choice": 2, "cell": {"a": 8.693, "b": 12.268, "c": 26.047}, "sites": [["Tb", "16g", 0.125, 0.125, 0.042], ["Tb", "16g", 0.125, 0.125, 0.3755], ["Te", "16e", 0.3776, 0.125, 0.125], ["Te", "32h", 0.1244, 0.3759, 0.2082]], "relaxed_in": "r²SCAN+rVV10", "starting_structure": "a calculated one from the Materials Project"}, "ground_state": {"method": "r²SCAN+rVV10", "program": "our DFT code", "energy_above_hull_meV_per_atom": 0, "magnetic_order_without_4f_moments": "none"}, "notes_on_the_results": {"notes": ["The conduction band comes within 0.02 eV of its bottom at Γ too.", "Two bands meet at the conduction bottom, to within 5 meV.", "Two bands meet at the valence top, to within 5 meV.", "The remaining notes are on the crystal's structure and ground state.", "Learned potentials relaxed some other structures of this formula and put them higher, and DFT didn't calculate them, so one may still be lower.", "The ground state's band edges weren't searched for again with spin–orbit coupling, so its gap with that may be too wide."]}, "run_times": {"this_property": ["Our DFT code, r²SCAN+rVV10 single point with band energies, 6 runs (20 atoms, 32 k-points): from 22 s (bands at 26 k-points) to 84 s (bands at 320 k-points) on 16 vCPUs (AMD EPYC), summing to 6.4 min.", "BoltzTraP2, band interpolation and Boltzmann transport (20 atoms, 7 bands, 627 irreducible k-points): 11 s on 4 vCPUs (AMD EPYC).", "Together these used 1.7 vCPU-hours."]}}